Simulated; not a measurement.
{"formula": "Ga4SnSe7", "space_group": "Pmn2_1", "property": "relaxed structure and formation energy", "method": {"name": "r²SCAN+rVV10", "program": "dft"}, "notes": ["A learned potential took the relaxation's first steps, and DFT finished it. No distortion of lower symmetry was looked for, except any that an order of spins or orbitals brings, so the crystal may be unstable against one.", "The values with spin–orbit coupling rest on a further run, with no atom moved. All the others leave it out.", "The hull is built from a list of measured and predicted phases of these elements, in the same method. Most of those were relaxed by a learned potential and then loosely by DFT, which in a few left the potential's cell as it was.", "A label such as Ga1 counts that element's sites, in the structure's order.", "The formation energy is relative to α-Ga, grey Sn and trigonal Se.", "The gap in r²SCAN+rVV10 is typically 20 to 30% too narrow, by our tests."], "structure": {"cell": {"a": 15.336, "b": 6.596, "c": 6.26}, "sites": [["Ga", "4b", 0.124, 0.1588, 0], ["Ga", "4b", 0.2466, 0.6786, 0.0064], ["Sn", "2a", 0, 0.4751, 0.5456], ["Se", "2a", 0, 0.3656, 0.1011], ["Se", "4b", 0.1167, 0.8246, 0.1281], ["Se", "4b", 0.1175, 0.1631, 0.6095], ["Se", "4b", 0.2411, 0.676, 0.614]], "relaxed_in": "r²SCAN+rVV10", "before_relaxation": {"source": "a calculated one from the Alexandria database", "space_group": "Pmn2_1", "cell": {"a": 15.642, "b": 6.767, "c": 6.389}, "sites": [["Ga", "4b", 0.1245, 0.1596, 0], ["Ga", "4b", 0.2464, 0.6787, 0.007], ["Sn", "2a", 0, 0.4612, 0.5404], ["Se", "2a", 0, 0.3625, 0.0987], ["Se", "4b", 0.1179, 0.8284, 0.1264], ["Se", "4b", 0.1191, 0.1616, 0.611], ["Se", "4b", 0.2423, 0.6722, 0.6154]]}}, "values": {"formation_energy_eV_per_atom": -0.645, "energy_above_hull_meV_per_atom": 19, "cohesive_energy_eV_per_atom": 3.52, "band_gap_eV": 2.14, "gap_is_direct": false, "least_direct_gap_eV": 2.16, "density_g_per_cm3": 4.98, "volume_Å3_per_atom": 26.39, "magnetic_order": "none", "formation_energy_with_spin_orbit_eV_per_atom": -0.642, "band_gap_with_spin_orbit_eV": 2.11, "least_direct_gap_with_spin_orbit_eV": 2.15, "dimensions_of_bonding": 3, "is_polar": true, "nearest_neighbours_Å": {"Ga–Se": 2.34, "Sn–Se": 2.76}, "neighbours": {"Ga1 and Ga2": "4 Se at 2.34 to 2.46 Å [GaSe₄ tetrahedron, angles 103 to 118°]", "Sn": "3 Se (2 at 2.76 and 1 at 2.87 Å) [SnSe₃ trigonal pyramid]", "Se1 and Se3": "2 Ga at 2.42 to 2.45 Å (103 to 104° apart) and 1 Sn at 2.76 to 2.87 Å", "Se2": "2 Ga at 2.34 and 2.35 Å (104° apart)", "Se4": "3 Ga (1 at 2.44, 1 at 2.45 and 1 at 2.46 Å)"}, "shortest_distances_of_other_pairs_Å": {"Ga–Ga": 3.68}, "lowest_mixture_of_other_formulas": [{"formula": "Ga2Se3", "space_group": "Cc", "share_of_atoms": 0.625, "formation_energy_eV_per_atom": -0.694, "structure_is_from": "the Materials Project"}, {"formula": "Ga2Sn2Se5", "space_group": "Pna2_1", "share_of_atoms": 0.375, "formation_energy_eV_per_atom": -0.604, "structure_is_by_analogy": true}], "energy_above_that_mixture_meV_per_atom": 16}, "measured": ["Measured on Ga4SnSe7 (monoclinic, Pc): band gap 2.55 eV (single crystal).", "Measured on Ga4SnSe7 (Pc): band gap 2.55 eV.", "Measured on Ga4SnSe7 (orthorhombic): density 5.08 g/cm³.", "Measured on Ga4SnSe7 (Pc): volume 26.25 Å³/atom (293 K, diffraction)."], "notes_on_the_results": {"notes": ["Through its 4 Se, Ga1 shares corners with 5 Ga (Ga–Se–Ga 103 to 106°) and 2 Sn. Through its 4 Se, Ga2 shares corners with 6 Ga (Ga–Se–Ga 104 to 106°) and 1 Sn. Through its 3 Se, Sn shares corners with 6 Ga.", "The crystal lies 19 meV per atom above another structure of this formula, a measured one (COD 4001921) in space group Pc. That structure has a formation energy of −0.664 eV per atom and 26.4 Å³ per atom, and is listed with 24 atoms in its primitive cell. On its own mesh of k-points, that structure's gap is 2.1 eV in r²SCAN+rVV10.", "No moments survive from a start with parallel spins.", "The band gap is indirect, from a point near k = (0, 0.33, 0) to a point near k = (0, 0, 0.3). The least direct gap lies at the zone-boundary point k = (0, 0.5, 0). Here k is in the reciprocal axes of the conventional cell."], "on_the_method": {"known_error": "On compounds with a large volume per atom in our tests, it missed measured formation enthalpies by 0.06 eV per atom and volumes by 1.7% on average. Its competing phases and elements may have used any of our builds. Put on one zero, their energies agreed within 0.13 meV per atom in nine of ten, but about one magnetic run in fifty ended in another state."}}, "run_times": {"relaxation_and_ground_state": ["The learned potential PET-MAD, first guess at the structure, which DFT may not use (24 atoms): 14 s on 4 vCPUs (AMD EPYC).", "r²SCAN+rVV10 single point, 2 runs (24 atoms): 21 s (18 k-points, spin-polarised) and 26 s (60 k-points) on 16 vCPUs (Intel Xeon).", "r²SCAN+rVV10 single point (24 atoms, 12 k-points): 48 s on 4 vCPUs (Intel Xeon).", "r²SCAN+rVV10 relaxation (24 atoms, 18 k-points, 6 steps): 19 s on 16 vCPUs (AMD EPYC).", "r²SCAN+rVV10 single point with band energies, 2 runs (24 atoms, 18 k-points): 18 s (bands at 29 k-points) and 74 s (bands at 38 k-points) on 16 vCPUs.", "r²SCAN+rVV10+SOC single point with band energies (24 atoms, 12 k-points, bands at 12 k-points): 40 s on 16 vCPUs (AMD EPYC).", "Together these used 57 vCPU-minutes."]}}